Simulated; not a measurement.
{"formula": "Ti3CrIr12", "space_group": "P4/mmm", "property": "electric field gradients and quadrupole couplings", "method": {"name": "r²SCAN", "program": "dft", "known_error": "These runs use the DFT code's usual PAW data, as the ground state did."}, "notes": ["The gradients are for atoms at rest. Vzz is the tensor's principal value of largest size. A coupling is the size of eQVzz/h, for the isotope's tabulated quadrupole moment Q (Stone, IAEA, INDC(NDS)-0833, 2021). A site's number counts its element's sites in the structure's order.", "Spin–orbit coupling is left out, which can move the gradients at and beside Ir. In our tests it moved some heavy elements' by next to nothing, and Bi's in Bi₂Se₃ by over half.", "The gradients are those of the magnetic state, whose order, uneven filling of the orbitals or slight distortion can give a site a gradient or an asymmetry that the structure's symmetry forbids. Where it makes a site's atoms differ, the largest is given. An NQR line leaves out the hyperfine field of that order, which would split it.", "The remaining notes are on the crystal's structure and ground state.", "r²SCAN puts the magnetic metals Cr, Fe and Co too low in energy beside many of their compounds, so one that has been made can seem unstable, most of all where that element is among its competing phases.", "r²SCAN can give a metal moments that are too large, or that the real one lacks, and can choose the wrong order."], "caution": "Some of these results are doubtful; see the notes after them.", "values": {"sites": {"Ti1": {"Vzz_1e21_V_per_m2": 0.12, "asymmetry": 0.0, "isotope": "49Ti", "quadrupole_coupling_size_MHz": 0.703, "highest_NQR_line_MHz": 0.151}, "Ti2": {"Vzz_1e21_V_per_m2": -0.13, "asymmetry": 0.0, "isotope": "49Ti", "quadrupole_coupling_size_MHz": 0.773, "highest_NQR_line_MHz": 0.166}, "Cr": {"Vzz_1e21_V_per_m2": -0.98, "asymmetry": 0.0, "isotope": "53Cr", "quadrupole_coupling_size_MHz": 3.54, "highest_NQR_line_MHz": 1.77}, "Ir1": {"Vzz_1e21_V_per_m2": -4.47, "asymmetry": 0.0, "Vzz_axis": "along c", "isotope": "191Ir", "quadrupole_coupling_size_MHz": 88.2, "highest_NQR_line_MHz": 44.1}, "Ir2": {"Vzz_1e21_V_per_m2": -2.18, "asymmetry": 0.0, "Vzz_axis": "along c", "isotope": "191Ir", "quadrupole_coupling_size_MHz": 43.0, "highest_NQR_line_MHz": 21.5}, "Ir3": {"Vzz_1e21_V_per_m2": -5.28, "asymmetry": 0.0, "Vzz_axis": "along c", "isotope": "191Ir", "quadrupole_coupling_size_MHz": 104, "highest_NQR_line_MHz": 52.1}, "Ir4": {"Vzz_1e21_V_per_m2": -3.57, "asymmetry": 0.35, "Vzz_axis": "at right angles to c", "isotope": "191Ir", "quadrupole_coupling_size_MHz": 70.5, "highest_NQR_line_MHz": 36.0}, "Ir5": {"Vzz_1e21_V_per_m2": -3.88, "asymmetry": 0.03, "Vzz_axis": "at right angles to c", "isotope": "191Ir", "quadrupole_coupling_size_MHz": 76.5, "highest_NQR_line_MHz": 38.3}}}, "structure": {"cell": {"a": 3.837, "c": 15.371}, "sites": [["Ti", "1a", 0, 0, 0], ["Ti", "2g", 0, 0, 0.2491], ["Cr", "1b", 0, 0, 0.5], ["Ir", "1c", 0.5, 0.5, 0], ["Ir", "1d", 0.5, 0.5, 0.5], ["Ir", "2h", 0.5, 0.5, 0.252], ["Ir", "4i", 0, 0.5, 0.1261], ["Ir", "4i", 0, 0.5, 0.3785]], "relaxed_in": "r²SCAN", "starting_structure": "a calculated one from the Alexandria database"}, "ground_state": {"method": "r²SCAN", "program": "dft", "energy_above_hull_meV_per_atom": 5, "magnetic_order": "antiferromagnetic", "kind_of_order_is_decided_in_this_method": false}, "notes_on_the_results": {"notes": ["At Ir2, a coarser mesh of k-points changes the gradient by 11%.", "At Ir4, a coarser mesh of k-points changes the gradient by 7%.", "At Ir5, a coarser mesh of k-points changes the gradient by 7%.", "By Löwdin's projections in the DFT code, Ir1's d orbitals hold 7.92 electrons, and dxy + dx²−y² − (dxz + dyz)/2 − dz² is +0.08, with z along the axis of Vzz; Ir3's d orbitals hold 7.91 electrons, and dxy + dx²−y² − (dxz + dyz)/2 − dz² is +0.08, with z along the axis of Vzz; Ir5's d orbitals hold 7.89 electrons, and dxy + dx²−y² − (dxz + dyz)/2 − dz² is +0.07, with z along the axis of Vzz. These counts move charge from anions to cations, so they compare only between sites with like neighbours, and to about 0.03 electron. A positive imbalance makes Vzz more positive, but uneven p orbitals, which aren't counted, often outweigh it.", "The gradient at Ir1, Ir2, Ir3, Ir4 and Ir5 is less sure than the known error says.", "At Ti1, Ti2 and Cr, a coarser mesh of k-points may change the gradient by up to a quarter, or by 0.04 × 10²¹ V/m² where it is small.", "The remaining notes are on the crystal's structure and ground state.", "The magnetic order is undecided, since the lowest states are too close to rank with confidence."]}, "run_times": {"this_property": ["r²SCAN single point with electric field gradients (32 atoms, 242 k-points, spin-polarised): 5.2 min on 16 vCPUs (Intel Xeon).", "r²SCAN single point with electric field gradients on a coarser k-mesh as a check (32 atoms, 128 k-points, spin-polarised): 1.8 min on 16 vCPUs (Intel Xeon).", "r²SCAN single point (32 atoms, 576 k-points, spin-polarised): 10 min on 16 vCPUs (Intel Xeon).", "Together these used 4.6 vCPU-hours."]}}